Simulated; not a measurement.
{"formula": "K4CdV5O15Cl", "space_group": "P4", "property": "Bader charges", "method": {"name": "r²SCAN, with Bader's analysis of the density", "program": "our DFT code", "known_error": "In our tests on over 100 crystals, our DFT code's and VASP's mean charges of an element differed by 0.01 e in the median, and by about 0.3 e at most, in perchlorates, where our DFT code's match a calculation with all the electrons."}, "notes": ["Sites are numbered by element in the order of the structure's list, and are given only where an element's atoms differ by 0.05 e or more.", "A Bader charge is not an oxidation state: in a salt it's usually smaller, and in an alloy it also counts how the atoms share the space.", "Our own script averages the atoms' charges, and gives any maximum of the density on a bond between two like atoms of a non-metal or metalloid to those atoms.", "The remaining notes are on the crystal's structure and ground state.", "In our tests on thirteen oxides of pentavalent V, the gap in r²SCAN was from 13% narrower than the measured one to 30% wider, and more often wider."], "values": {"mean_charges_e": {"K": 0.89, "Cd": 1.39, "V": 2.26, "O": -1.04, "Cl": -0.72}, "charges_of_unlike_sites_e": {"V1": 2.33, "V2": 2.24, "O1": -0.78, "O2": -1.15, "O3": -1.05, "O4": -0.98, "O5": -1.09}, "mean_basin_volumes_Å3": {"K": 21.0, "Cd": 14.8, "V": 7.7, "O": 18.1, "Cl": 31.6}}, "structure": {"cell": {"a": 9.086, "c": 5.341}, "sites": [["K", "4d", 0.1647, 0.3258, 0], ["Cd", "1a", 0, 0, 0.4142], ["V", "1b", 0.5, 0.5, 0.4506], ["V", "4d", 0.1441, 0.6158, 0.4774], ["O", "1b", 0.5, 0.5, 0.7472], ["O", "2c", 0, 0.5, 0.3564], ["O", "4d", 0.1239, 0.7879, 0.3736], ["O", "4d", 0.1435, 0.6124, 0.7836], ["O", "4d", 0.3074, 0.543, 0.3558], ["Cl", "1a", 0, 0, 0.899]], "relaxed_in": "r²SCAN", "starting_structure": "a measured one from the Crystallography Open Database"}, "ground_state": {"method": "r²SCAN", "program": "our DFT code", "energy_above_hull_meV_per_atom": 0, "magnetic_order": "none"}, "run_times": {"this_property": ["Our DFT code, r²SCAN single point with Bader charges (26 atoms, 80 k-points): 18 s on 16 vCPUs (AMD EPYC)."]}}